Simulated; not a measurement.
{"formula": "CoPd2Pt", "space_group": "P4/mmm", "property": "relaxed structure and formation energy", "method": {"name": "r²SCAN", "program": "dft", "known_error": "On magnetic metals in our tests, it missed measured formation enthalpies by 0.08 eV per atom and volumes by 2% on average. Its competing phases and elements may have used any of our builds. Put on one zero, their energies agreed within 0.13 meV per atom in nine of ten, but about one magnetic run in fifty ended in another state."}, "notes": ["A learned potential took the relaxation's first steps, and DFT finished it. No distortion of lower symmetry was looked for, except any that an order of spins or orbitals brings, so the crystal may be unstable against one.", "The values with spin–orbit coupling rest on a further run, with no atom moved and the spins started along c. All the others leave it out.", "The hull is built from a list of measured and predicted phases of these elements, in the same method. Most of those were relaxed by a learned potential and then loosely by DFT, which in a few left the potential's cell as it was.", "In our tests the cohesive energies of 22 transition metals missed by 0.4 eV per atom on average, and a compound carries its elements' errors in proportion.", "The states at the Fermi level are averaged over about 0.1 eV.", "The formation energy is relative to ferromagnetic fcc Co (lower in r²SCAN than its usual form), fcc Pd (ferromagnetic in r²SCAN, unlike the real metal; the moments lower that metal by about 10 meV per Pd atom) and fcc Pt.", "r²SCAN puts the magnetic metals Cr, Fe and Co too low in energy beside many of their compounds, so one that has been made can seem unstable, most of all where that element is among its competing phases. In our tests, the formation energies of CoSb, Co₂P, Zr₂Co, HfCo₂, FeGe, FeSi and Cr₃Si lay about 0.1 to 0.2 eV per atom above measured ones, but those of Pt's alloys with Cr or Fe (CrPt₃, FePt, FePt₃ and Fe₃Pt) lay about as far below.", "r²SCAN can give a metal moments that are too large, or that the real one lacks, and can choose the wrong order."], "structure": {"cell": {"a": 2.708, "c": 7.695}, "sites": [["Co", "1a", 0, 0, 0], ["Pd", "2h", 0.5, 0.5, 0.2307], ["Pt", "1b", 0, 0, 0.5]], "relaxed_in": "r²SCAN", "before_relaxation": {"source": "a calculated one from the Alexandria database", "space_group": "P4/mmm", "cell": {"a": 2.743, "c": 7.67}, "sites": [["Co", "1a", 0, 0, 0], ["Pd", "2h", 0.5, 0.5, 0.2302], ["Pt", "1b", 0, 0, 0.5]]}}, "values": {"formation_energy_eV_per_atom": -0.024, "energy_above_hull_meV_per_atom": 58, "cohesive_energy_eV_per_atom": 4.68, "band_gap_eV": 0.0, "states_at_fermi_level_per_eV_per_atom": 0.9, "unenhanced_sommerfeld_coefficient_mJ_per_K2_per_mol_of_atoms": 2.11, "density_g_per_cm3": 13.74, "volume_Å3_per_atom": 14.11, "magnetic_order": "ferromagnetic", "kind_of_order_is_decided_in_this_method": true, "net_moment_μB_per_formula_unit": 2.96, "formation_energy_with_spin_orbit_eV_per_atom": -0.02, "band_gap_with_spin_orbit_eV": 0.0, "states_at_fermi_level_with_spin_orbit_per_eV_per_atom": 0.96, "dimensions_of_bonding": 3, "is_polar": false, "nearest_neighbours_Å": {"Co–Pd": 2.61, "Pt–Pt": 2.71}, "neighbours": {"Co": "8 Pd at 2.61 Å and 4 Co at 2.71 Å [cuboctahedron]", "Pd": "4 Co at 2.61 Å, 4 Pd at 2.71 Å and 4 Pt at 2.82 Å [cuboctahedron]", "Pt": "4 Pt at 2.71 Å and 8 Pd at 2.82 Å [cuboctahedron]"}, "shortest_distances_of_other_pairs_Å": {"Co–Pt": 3.85}, "lowest_mixture_of_other_formulas": [{"formula": "CoPd8", "space_group": "I4/mmm", "share_of_atoms": 0.439, "formation_energy_eV_per_atom": -0.021, "structure_is_from": "OQMD"}, {"formula": "CoPdPt2", "space_group": "P4/mmm", "share_of_atoms": 0.439, "formation_energy_eV_per_atom": -0.133, "structure_is_by_analogy": true}, {"formula": "Co3Pt", "space_group": "P6_3/mmc", "share_of_atoms": 0.122, "formation_energy_eV_per_atom": -0.117, "structure_is_from": "the Materials Project"}], "energy_above_that_mixture_meV_per_atom": 58}, "notes_on_the_results": {"notes": ["Another structure of this formula, one from Alexandria in space group P4mm, lies 53 meV per atom below the crystal. That structure has a formation energy of −0.077 eV per atom and 14.1 Å³ per atom, and is listed with 4 atoms in its primitive cell. On its own mesh of k-points, that structure's gap is zero in r²SCAN."]}, "run_times": {"relaxation_and_ground_state": ["The learned potential PET-OMat, first guess at the structure, which DFT may not use (4 atoms): 8 s on 4 vCPUs (Intel Xeon).", "r²SCAN single point (4 atoms, 144 k-points, spin-polarised): 14 s on 4 vCPUs (Intel Xeon).", "r²SCAN relaxation (4 atoms, 726 k-points, spin-polarised, 5 steps): 35 s on 4 vCPUs (Intel Xeon).", "r²SCAN relaxation, 3 runs (spin-polarised): from 14 s (8 atoms, 400 k-points, 6 steps) to 28 s (4 atoms, 4,624 k-points, 6 steps) on 16 vCPUs (AMD EPYC), summing to 61 s.", "r²SCAN single point, 15 runs: from 8 s (4 atoms, 800 k-points, spin-polarised, light settings) to 74 s (8 atoms, 800 k-points, spin-polarised) on 4 vCPUs, summing to 5.5 min.", "r²SCAN single point, 5 runs (spin-polarised): from 15 s (16 atoms, 192 k-points, light settings) to 53 s (16 atoms, 1,156 k-points) on 16 vCPUs (AMD EPYC), summing to 2.3 min.", "r²SCAN single point with band energies (4 atoms, 4,624 k-points, bands at 333 k-points, spin-polarised): 15 s on 16 vCPUs (AMD EPYC).", "r²SCAN single point with density of states (4 atoms, 3,200 k-points, spin-polarised): 27 s on 16 vCPUs (Intel Xeon).", "r²SCAN+SOC single point with density of states (4 atoms, 3,200 k-points): 31 s on 16 vCPUs (AMD EPYC).", "Together these used 98 vCPU-minutes."]}}